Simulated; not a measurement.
{"formula": "Er3CuSiS7", "space_group": "P6_3", "property": "surface energy and band edges", "of": {"face": "(0 0 0 1)", "terminations": ["Si, with 3 S at 0.85 Å beneath it as cut", "S, with 3 Er at 1.25 Å beneath it as cut"]}, "method": {"name": "r²SCAN on a slab", "program": "our DFT code"}, "notes": ["The cut isn't flat, but goes round some atoms.", "The cut breaks 10.9 Er–S (2.77 to 3.17 Å) and 2.4 Si–S (2.10 Å) bonds per nm², besides 1.2 Cu–Cu (2.85 Å) contacts, for the two new faces together.", "The slab's two sides differ, so its energy and stress are their means, and any pair of numbers is in the order of the terminations.", "The slab is bare and stoichiometric. A learned potential (PET-OMat) chose its cut.", "The remaining notes are on the crystal's structure and ground state.", "Er is calculated as trivalent, with its 4f electrons held in the core, so their moment and levels are left out. Its PAW file is pslibrary's, regenerated with an added f projector that was set by agreement with VASP.", "r²SCAN puts Cu's and Ag's filled d levels too high, so such a compound's gap is typically 0.6 to 1.1 eV too narrow, and can close."], "caution": "Some of these results are doubtful; see the notes after them.", "structure": {"cell": {"a": 9.769, "c": 5.693}, "sites": [["Er", "6c", 0.1323, 0.358, 0], ["Cu", "2a", 0, 0, 0.4436], ["Si", "2b", "1/3", "2/3", 0.5891], ["S", "2b", "1/3", "2/3", 0.2196], ["S", "6c", 0.0982, 0.259, 0.4634], ["S", "6c", 0.1048, 0.581, 0.7393]], "relaxed_in": "r²SCAN", "starting_structure": "a calculated one from the Materials Project", "slab": {"atoms": 72, "thickness_A": 17.1, "surface_cell": {"a": 9.77, "b": 9.77, "gamma": 120.0}}}, "values": {"mean_surface_energy_J_per_m2": null, "ionisation_energy_eV": null, "electron_affinity_eV": null}, "ground_state": {"method": "r²SCAN", "program": "our DFT code", "energy_above_hull_meV_per_atom": 0, "magnetic_order_without_4f_moments": "none"}, "notes_on_the_results": {"notes": ["As cut, the slab has an electric field inside, from a polar cut or from charge that passes between its sides, and it wasn't relaxed. Another termination of this face needn't have one. Such a field tilts a slab's levels, and makes its energy depend on its thickness. So its figures are unreliable, and none is given as a value."], "on_the_method": {"known_error": "None applies, since it gives no value."}}, "run_times": {"this_property": ["The learned potential PET-OMat, first guess at the structure, which DFT may not use (24 atoms): 11 s on 4 vCPUs (AMD EPYC).", "The learned potential PET-OMat, screening and relaxations of candidate slabs, 5 runs (at most 128 atoms): from 64 s (1 face) to 8.3 min (13 faces) on 16 vCPUs (AMD EPYC), summing to 15 min.", "Our DFT code, r²SCAN relaxation in a fixed cell, 6 runs (cell with vacuum): from 26 s (48 atoms, 6 k-points, 5 steps) to 79 s (120 atoms, 3 k-points, 6 steps) on 16 vCPUs, summing to 5.9 min.", "Our DFT code, r²SCAN single point, 23 runs: from 12 s (48 atoms, 6 k-points, cell with vacuum) to 15 min (120 atoms, 30 k-points, cell with vacuum) on 16 vCPUs (AMD EPYC), summing to 63 min.", "Our DFT code, r²SCAN single point, 5 runs (24 atoms): from 20 s to 38 s (both of those: 36 k-points) on 4 vCPUs (Intel Xeon), summing to 2.4 min.", "Our DFT code, r²SCAN single point with band energies, 3 runs (bands at 18 k-points, cell with vacuum): from 96 s (72 atoms, 12 k-points) to 5.6 min (120 atoms, 8 k-points) on 16 vCPUs (AMD EPYC), summing to 13 min.", "Our DFT code, r²SCAN single point with band energies (24 atoms, 36 k-points, bands at 1 k-point): 22 s on 4 vCPUs (Intel Xeon).", "Our DFT code, HSE06 single point with band energies (24 atoms, 36 k-points, bands at 4 k-points): 4.3 min on 16 vCPUs (Intel Xeon).", "Our DFT code, HSE06 single point, 3 runs (cell with vacuum): from 24 min (48 atoms, 6 k-points) to 37 min (72 atoms, 3 k-points) on 16 vCPUs (AMD EPYC), summing to 95 min.", "Together these used 52 vCPU-hours.", "These runs were for 9 cuts of its faces together."]}}